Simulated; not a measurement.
{"formula": "Lu2CdS4", "space_group": "Fd-3m", "property": "refractive index and optical absorption", "method": {"name": "r²SCAN by independent particles, moved to HSE06's gap, without excitons, local fields, phonons or spin–orbit coupling", "program": "dft", "known_error": "In our tests on 54 crystals with direct gaps over 1.2 eV, it missed the refractive index measured below the gap by 3% on average, while Abbe numbers were about a quarter too high, and absorption near the edge was often only half the measured."}, "notes": ["The onsets share the error of HSE06's gap. In our tests on 150 semiconductors to which it gave 1 to 4 eV, HSE06 missed the measured gap by 0.3 eV on average, and was up to about 1 eV too narrow in ionic ones.", "The remaining notes are on the crystal's structure and ground state.", "The gap in r²SCAN is typically 20 to 30% too narrow, by our tests."], "caution": "Some of these results are doubtful; see the notes after them.", "values": {"refractive_index_at_long_wavelengths": 2.35, "electronic_permittivity": 5.54, "refractive_index_at_589_nm": 2.5, "abbe_number": null, "onset_of_direct_absorption_at_1_per_μm_eV": 2.42, "onset_above_band_gap_eV": 0.28, "onset_of_direct_absorption_at_10_per_μm_eV": 4.02, "direct_absorption_at_589_nm_per_μm": 0, "efficiency_of_an_ideal_solar_cell_0.5_μm_thick_by_direct_absorption_percent": 11.9}, "structure": {"origin_choice": 2, "cell": {"a": 11.061}, "sites": [["Lu", "16c", 0, 0, 0], ["Cd", "8b", 0.375, 0.375, 0.375], ["S", "32e", 0.2418, 0.2418, 0.2418]], "relaxed_in": "r²SCAN", "starting_structure": "a measured one from the Crystallography Open Database"}, "ground_state": {"method": "r²SCAN", "program": "dft", "energy_above_hull_meV_per_atom": 0, "magnetic_order": "none"}, "notes_on_the_results": {"notes": ["Every transition is moved up by 0.58 eV, which makes the least direct gap 2.14 eV, as in HSE06. That is also its band gap.", "The transition across r²SCAN's least direct gap, at Γ, is allowed: its Kane energy 2|p|²/m is 1.33 eV, as a mean over polarisations. That is summed over the 3 transitions within about 0.03 eV of the lowest.", "Up to 9 eV, the mean ε₂, smoothed, has peaks of 11 at 4.8 eV and 9.1 at 8.1 eV.", "The index rises by 0.0865 from 656 to 486 nm, for an Abbe number of 17.4, which doesn't count, since the crystal absorbs at or near those wavelengths.", "Sunlight (AM1.5G) offers 11.7 mA/cm² above the band gap of 2.14 eV, of which a film 500 nm thick on a mirror, with no reflection at its front, absorbs 7.1. With only the radiative loss of a perfect absorber with that gap, a film's efficiency would be 11.9%.", "The remaining notes are on the crystal's structure and ground state.", "Learned potentials relaxed some other structures of this formula and put them higher, and DFT didn't calculate them, so one may still be lower."]}, "run_times": {"this_property": ["HSE06 single point with band energies (14 atoms, 3×3×3 k-mesh, bands at 1 k-point): 27 s on 16 vCPUs (AMD EPYC).", "r²SCAN single point with independent-particle optics, 2 runs (14 atoms, 4×4×4 k-mesh): 16 s (1 k-point for the optics, 45 empty bands) and 3.5 min (83 empty bands) on 4 vCPUs (AMD EPYC).", "Together these used 22 vCPU-minutes."]}}